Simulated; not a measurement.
{"formula": "KCr3S3", "space_group": "P6_3/m", "property": "band gap", "method": {"name": "HSE06, without phonons or spin–orbit coupling", "program": "dft", "known_error": "In our tests on 44 magnetic insulators of 3d metals, HSE06 missed the measured gap, mostly an edge of absorption, by 0.7 eV on average, and was usually too wide."}, "notes": ["HSE06 can open a false gap in a magnetic chalcogenide, pnictide or intermetallic compound of V, Cr, Fe, Co or Ni that is really a metal, or make a real gap far too wide: in one of our tests three times the measured one.", "The remaining notes are on the crystal's structure and ground state.", "r²SCAN can choose the wrong magnetic order, or give one to a crystal that really has none.", "r²SCAN puts the magnetic metals Cr, Fe and Co too low in energy beside many of their compounds, so this crystal's energy above the hull may be too high."], "values": {"band_gap_eV": 1.87, "gap_type": "direct", "valence_top_at": "M", "conduction_bottom_at": "M", "least_direct_gap_eV": 1.87}, "structure": {"cell": {"a": 8.765, "c": 4.37}, "sites": [["K", "2c", "1/3", "2/3", 0.25], ["Cr", "6h", 0.0349, 0.2108, 0.25], ["S", "6h", 0.3399, 0.2823, 0.25]], "relaxed_in": "r²SCAN", "starting_structure": "a guess, made by putting other elements into another crystal's structure, and relaxing or resizing it with learned potentials"}, "ground_state": {"method": "r²SCAN", "program": "dft", "energy_above_hull_meV_per_atom": 9, "band_gap_eV": 1.01, "magnetic_order": "antiferromagnetic"}, "notes_on_the_results": {"notes": ["The valence bands are as high at K, to within 0.01 eV."]}, "run_times": {"this_property": ["HSE06 single point with band energies (14 atoms, 45 k-points, bands at 2 k-points, spin-polarised): 2.2 min on 16 vCPUs (Intel Xeon)."]}}